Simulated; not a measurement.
{"formula": "ZrPd3", "space_group": "P6_3/mmc", "property": "relaxed structure and ground state", "method": {"name": "rVV10", "program": "VASP 6.6.1", "in_general": "The crystal is relaxed with density functional theory in VASP, a plane-wave PAW code, using rVV10, a nonlocal van der Waals functional, with spin. DFT starts from a learned potential's guess (PET-MAD or PET-OMat) where that lies near the starting structure, and from the starting structure too where the guess goes far. A few collinear magnetic orders are tried wherever a moment survives, and the relaxation keeps the starting symmetry unless such an order lowers it. All this is at 0 K, for perfectly ordered crystals, without zero-point energy, spin–orbit coupling or a Hubbard U. VASP gives the energies, forces and stresses, and our own optimiser moves the atoms and the cell, with the stress corrected for the finite cutoff."}, "values": {"volume_Å3_per_atom": 16.74, "density_g_per_cm3": 10.18, "formation_energy_eV_per_atom": -0.808, "band_gap_eV": 0.0, "magnetic_order": "none"}, "structure": {"cell": {"a": 5.732, "c": 9.416}, "sites": [["Zr", "2a", 0, 0, 0], ["Zr", "2c", "1/3", "2/3", 0.25], ["Pd", "6g", 0.5, 0, 0], ["Pd", "6h", 0.8308, 0.6616, 0.25]], "relaxed_in": "rVV10", "starting_structure": "a measured one from the Crystallography Open Database", "before_relaxation": {"space_group": "P6_3/mmc", "cell": {"a": 5.612, "c": 9.235}, "sites": [["Zr", "2a", 0, 0, 0], ["Zr", "2c", "1/3", "2/3", 0.25], ["Pd", "6g", 0.5, 0, 0], ["Pd", "6h", 0.833, 0.666, 0.25]]}}, "measured": ["Measured at an unlisted temperature: a = 5.612 Å and c = 9.235 Å (Transactions of the Metallurgical Society of AIME 215, 976, 1959; COD 1523504). The relaxed volume is 6.4% larger. In the measured cell, the relaxed fractional coordinates put every atom within 0.03 Å of its measured place."], "notes_on_the_results": {"notes": ["Relaxed ZrPd₃: space group P6_3/mmc, 16 atoms in the primitive cell, 16.74 Å³ per atom, 10.18 g/cm³", "Neighbours: Zr1 has 12 Pd (6 at 2.87 and 6 at 2.89 Å) [cuboctahedron]. Zr2 has 12 Pd (6 at 2.87 and 6 at 2.88 Å) [anticuboctahedron]. Pd1 has 8 Pd at 2.87 Å and 4 Zr (2 at 2.87 and 2 at 2.88 Å) [cuboctahedron]. Pd2 has 8 Pd (2 at 2.82, 4 at 2.87 and 2 at 2.91 Å) and 4 Zr (2 at 2.87 and 2 at 2.89 Å) [anticuboctahedron].", "Formation energy: −0.808 eV per atom, from hcp Zr (space group P6_3/mmc) and fcc Pd (space group Fm-3m, ferromagnetic in rVV10, unlike the real metal).", "Magnetism: no moments. No lower state came from starting with parallel spins.", "Band gap (rVV10): none, so it is a metal. Its electrons could fill whole bands, but these overlap the next by at least 1.02 eV. The density of states at the Fermi level, averaged over about 0.1 eV, is 0.22 per eV per atom."]}, "run_times": {"this_calculation": ["VASP, rVV10 single point, 4 runs (16 atoms): from 83 s (144 k-points, light settings) to 4.7 min (245 k-points) on 32 vCPUs, summing to 12 min.", "The learned potential PET-OMat, finite-difference Hessian to precondition DFT's relaxation (16 atoms): 13 s on 4 vCPUs (AMD EPYC).", "VASP, rVV10 relaxation (16 atoms, 108 k-points, 4 steps): 8.0 min on 32 vCPUs (AMD EPYC).", "VASP, rVV10 single point with band energies (16 atoms, 245 k-points, bands at 60 k-points): 4.9 min on 32 vCPUs (Intel Xeon).", "Together these used 13 vCPU-hours."]}}